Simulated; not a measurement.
{"formula": "SrHfS3", "space_group": "C2/m", "property": "relaxed structure and formation energy", "method": {"name": "r²SCAN", "program": "dft", "known_error": "On compounds other than oxides and halides in our tests, it missed measured formation enthalpies by 0.06 eV per atom and volumes by 1.6% on average. Its competing phases and elements may have used any of our builds. Put on one zero, their energies agreed within 0.13 meV per atom in nine of ten, but about one magnetic run in fifty ended in another state."}, "notes": ["A learned potential took the relaxation's first steps, and DFT finished it. No distortion of lower symmetry was looked for, except any that an order of spins or orbitals brings, so the crystal may be unstable against one.", "The values with spin–orbit coupling rest on a further run, with no atom moved. All the others leave it out.", "The hull is built from a list of measured and predicted phases of these elements, in the same method. Most of those were relaxed by a learned potential and then loosely by DFT, which in a few left the potential's cell as it was.", "In our tests the cohesive energies of 22 transition metals missed by 0.4 eV per atom on average, and a compound carries its elements' errors in proportion.", "A label such as S1 counts that element's sites, in the structure's order.", "The gap in r²SCAN is typically 20 to 30% too narrow, by our tests."], "structure": {"cell": {"a": 15.053, "b": 3.783, "c": 8.58, "beta": 93.17}, "sites": [["Sr", "4i", 0.1065, 0, 0.4077], ["Hf", "4i", 0.3167, 0, 0.1611], ["S", "4i", 0.1498, 0, 0.0258], ["S", "4i", 0.2487, 0, 0.6739], ["S", "4i", 0.4537, 0, 0.3218]], "relaxed_in": "r²SCAN", "before_relaxation": {"source": "a calculated one from the Alexandria database", "space_group": "C2/m", "cell": {"a": 15.111, "b": 3.789, "c": 8.696, "beta": 94.24}, "sites": [["Sr", "4i", 0.1065, 0, 0.4119], ["Hf", "4i", 0.3145, 0, 0.1624], ["S", "4i", 0.1501, 0, 0.0193], ["S", "4i", 0.2513, 0, 0.6755], ["S", "4i", 0.4525, 0, 0.3245]]}}, "values": {"formation_energy_eV_per_atom": -2.037, "energy_above_hull_meV_per_atom": 60, "cohesive_energy_eV_per_atom": 5.44, "band_gap_eV": 1.42, "gap_is_direct": false, "least_direct_gap_eV": 1.5, "density_g_per_cm3": 4.93, "volume_Å3_per_atom": 24.39, "magnetic_order": "none", "formation_energy_with_spin_orbit_eV_per_atom": -2.035, "band_gap_with_spin_orbit_eV": 1.42, "least_direct_gap_with_spin_orbit_eV": 1.5, "dimensions_of_bonding": 3, "is_polar": false, "nearest_neighbours_Å": {"Hf–S": 2.42, "Sr–S": 3.0}, "neighbours": {"Sr": "8 S at 3.00 to 3.38 Å", "Hf": "6 S at 2.42 to 2.71 Å [HfS₆ octahedron, uneven bonds, angles 82 to 100°]", "S1": "3 Hf (2 at 2.55 and 1 at 2.71 Å) and 1 Sr at 3.38 Å", "S2": "2 Hf at 2.59 Å (94° apart) and 3 Sr (2 at 3.00 and 1 at 3.04 Å)", "S3": "1 Hf at 2.42 Å and 4 Sr (2 at 3.04 and 2 at 3.16 Å)"}, "shortest_distances_of_other_pairs_Å": {"Sr–Sr": 3.65, "Hf–Hf": 3.78, "Sr–Hf": 3.9}, "lowest_mixture_of_other_formulas": [{"formula": "Sr2Hf3S8", "space_group": "C2/m", "share_of_atoms": 0.867, "formation_energy_eV_per_atom": -2.017, "structure_is_from": "Alexandria"}, {"formula": "SrS", "space_group": "Fm-3m", "share_of_atoms": 0.133, "formation_energy_eV_per_atom": -2.464, "structure_is_from": "the Materials Project"}], "energy_above_that_mixture_meV_per_atom": 40}, "notes_on_the_results": {"notes": ["Through its 8 S, Sr shares faces with 3 Sr and 1 Hf, edges with 4 Sr and 2 Hf, and corners with 6 Hf. Through its 6 S, Hf shares a face with 1 Sr, edges with 2 Sr and 4 Hf, and corners with 6 Sr.", "The formation energy is relative to fcc Sr (ferromagnetic in r²SCAN, unlike the real metal; the moments lower that metal by about 8 meV per Sr atom), hcp Hf and orthorhombic S₈.", "The crystal lies 60 meV per atom above another structure of this formula, one from OQMD in space group Pnma. That structure has a formation energy of −2.097 eV per atom and 22.8 Å³ per atom, and is listed with 20 atoms in its primitive cell. On its own mesh of k-points, that structure's gap is 1.0 eV in r²SCAN.", "No moments survive from a start with parallel spins.", "The band gap is indirect, from a point near k = (0, 0.04, 0) to the zone-boundary point k = (1, 0, 0). The least direct gap lies at the zone-boundary point k = (1, 0, 0). Here k is in the reciprocal axes of the conventional cell."]}, "run_times": {"relaxation_and_ground_state": ["The learned potential PET-MAD, first guess at the structure, which DFT may not use (10 atoms): 15 s on 4 vCPUs (AMD EPYC).", "r²SCAN single point, 3 runs (10 atoms): from 6 s (36 k-points) to 11 s (200 k-points) on 4 vCPUs (AMD EPYC), summing to 28 s.", "r²SCAN relaxation (10 atoms, 40 k-points, 7 steps): 16 s on 4 vCPUs (AMD EPYC).", "r²SCAN single point with band energies (10 atoms, 40 k-points, bands at 88 k-points): 8 s on 16 vCPUs (AMD EPYC).", "r²SCAN single point with band energies, 2 runs (10 atoms, 40 k-points): 9 s (bands at 11 k-points) and 9 s (bands at 15 k-points) on 4 vCPUs (AMD EPYC).", "r²SCAN+SOC single point with band energies (10 atoms, 36 k-points, bands at 10 k-points): 8 s on 16 vCPUs (AMD EPYC).", "Together these used 9.4 vCPU-minutes."]}}